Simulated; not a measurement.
{"formula": "SrZnSnSe4", "space_group": "Ama2", "property": "refractive index and optical absorption", "method": {"name": "r²SCAN+rVV10 by independent particles, moved to HSE06's gap, without excitons, local fields, phonons or spin–orbit coupling", "program": "dft", "known_error": "In our tests on 54 crystals with direct gaps over 1.2 eV, it missed the refractive index measured below the gap by 3% on average, while Abbe numbers were about a quarter too high, and absorption near the edge was often only half the measured."}, "notes": ["The onsets share the error of HSE06's gap. In our tests on 150 semiconductors to which it gave 1 to 4 eV, HSE06 missed the measured gap by 0.3 eV on average, and was up to about 1 eV too narrow in ionic ones.", "The remaining notes are on the crystal's structure and ground state.", "The gap in r²SCAN+rVV10 is typically 20 to 30% too narrow, by our tests."], "caution": "Some of these results are doubtful; see the notes after them.", "values": {"refractive_index_at_long_wavelengths": 2.5, "electronic_permittivity": 6.26, "refractive_index_at_589_nm": 2.72, "refractive_index_at_589_nm_by_polarisation": {"along a": 2.59, "along b": 2.64, "along c": 2.92}, "birefringence_at_long_wavelengths": 0.24, "birefringence_at_589_nm": 0.322, "abbe_number": null, "onset_of_direct_absorption_at_1_per_μm_eV": 2.74, "onset_above_band_gap_eV": 0.05, "onset_of_direct_absorption_at_10_per_μm_eV": 3.09, "direct_absorption_at_589_nm_per_μm": 0, "efficiency_of_an_ideal_solar_cell_0.5_μm_thick_by_direct_absorption_percent": 8.0}, "structure": {"cell": {"a": 10.876, "b": 10.957, "c": 6.569}, "sites": [["Sr", "4a", 0, 0, 0], ["Zn", "4b", 0.25, 0.1503, 0.4306], ["Sn", "4b", 0.25, 0.2791, 0.9977], ["Se", "4b", 0.25, 0.0852, 0.7785], ["Se", "4b", 0.25, 0.4486, 0.7447], ["Se", "8c", 0.075, 0.2516, 0.2522]], "relaxed_in": "r²SCAN+rVV10", "starting_structure": "a calculated one, made by putting other elements into a structure from the Materials Project or the Crystallography Open Database and relaxing it with the learned potential PET-OMat"}, "ground_state": {"method": "r²SCAN+rVV10", "program": "dft", "energy_above_hull_meV_per_atom": 12, "magnetic_order": "none"}, "notes_on_the_results": {"notes": ["Every transition is moved up by 0.49 eV, which makes the least direct gap 2.70 eV, as in HSE06. That is also its band gap, to within 0.02 eV.", "The transition across r²SCAN+rVV10's least direct gap, at Γ, is allowed: its Kane energy 2|p|²/m is 5.03 eV, as a mean over polarisations (5.7 along a, 0.00 along b and 9.4 along c). That is summed over the 2 transitions within about 0.03 eV of the lowest.", "Some polarisation reaches 1 per μm at 2.71 eV, and at 2.95 eV all of them do, a spread of 0.23 eV. By axis, it is first reached at 2.74 eV along a, 2.95 eV along b and 2.71 eV along c.", "Up to 10 eV, the mean ε₂, smoothed, has peaks of 6.7 at 3.4 eV and 9.7 at 5.8 eV.", "The mean index rises by 0.2366 from 656 to 486 nm, for an Abbe number of 7.3, which doesn't count, since the crystal absorbs at or near those wavelengths.", "Sunlight (AM1.5G) offers 4.1 mA/cm² above the band gap of 2.69 eV, of which a film 500 nm thick on a mirror, with no reflection at its front, absorbs 3.6. With only the radiative loss of a perfect absorber with that gap, a film's efficiency would be 8.0%.", "Spin–orbit coupling, which is left out, narrows the least direct gap by 0.12 eV, and may move the onsets by as much."]}, "run_times": {"this_property": ["HSE06 single point with band energies (14 atoms, 32 k-points, bands at 2 k-points): 68 s on 16 vCPUs (Intel Xeon).", "r²SCAN+rVV10 single point with independent-particle optics, 2 runs (14 atoms, 48 k-points): 58 s (1 k-point for the optics, 36 empty bands) and 13 min (80 empty bands) on 4 vCPUs (AMD EPYC).", "Together these used 76 vCPU-minutes."]}}